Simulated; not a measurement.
{"formula": "SrHfSe3", "space_group": "Pnma", "property": "spin–orbit splittings at the band edges", "method": {"name": "r²SCAN with spin–orbit coupling", "program": "dft", "known_error": "In our tests on 11 semiconductors with no atom heavier than tellurium, r²SCAN's split-off energies were typically 5% under the measured ones (in Carrier and Wei, arXiv:cond-mat/0403409), while its gaps are usually too narrow, and its spin splittings have had only one test against measurement (Sakano et al., arXiv:1205.3005)."}, "notes": ["The bands, and so the gap, were made self-consistent with spin–orbit coupling, with no atom moved.", "The crystal has an inversion, which with time reversal keeps every level twofold, so no band's spins are split.", "The remaining notes are on the crystal's structure and ground state.", "The gap in r²SCAN+rVV10 is typically 20 to 30% too narrow, by our tests.", "With spin–orbit coupling a gap in r²SCAN+rVV10 is usually too narrow, so it needn't be nearer the real one than the gap without."], "caution": "Some of these results are doubtful; see the notes after them.", "structure": {"cell": {"a": 7.41, "b": 10.129, "c": 6.945}, "sites": [["Sr", "4c", 0.0899, 0.25, 0.469], ["Hf", "4a", 0, 0, 0], ["Se", "4c", 0.484, 0.25, 0.6039], ["Se", "8d", 0.1922, 0.551, 0.6853]], "relaxed_in": "r²SCAN+rVV10", "starting_structure": "a calculated one from the Open Quantum Materials Database"}, "values": {"r²SCAN_gap_without_the_coupling_eV": 1.39, "r²SCAN_gap_with_the_coupling_eV": 1.19, "valence_top_at": "Γ", "conduction_bottom_at": "Γ", "valence_spin_splitting_meV": 0, "valence_spin_splitting_coefficient_α_eV_Å": 0, "conduction_spin_splitting_meV": 0, "conduction_spin_splitting_coefficient_α_eV_Å": 0}, "ground_state": {"method": "r²SCAN+rVV10", "program": "dft", "energy_above_hull_meV_per_atom": 25, "magnetic_order": "none"}, "notes_on_the_results": {"notes": ["Without the coupling, the valence edge at Γ has three levels within 48 meV. With it, the second pair of levels there lies 30 meV lower than the first, and the third 350 meV lower. The closest fit to one threefold level has a split-off energy of 333 meV. That doesn't count as a value, since without the coupling another level lies only 217 meV beyond them, and may be among those pairs.", "Without the coupling, the conduction edge at Γ has three levels within 130 meV. With it, the second pair of levels there lies 40 meV higher than the first, and the third 215 meV higher. The closest fit to one threefold level has a split-off energy of 156 meV, with the reverse of the coupling's sign in p orbitals. That doesn't count as a value, since without the coupling another level lies only 145 meV beyond them, and may be among those pairs.", "The remaining notes are on the crystal's structure and ground state.", "The ground state's band edges weren't searched for again with spin–orbit coupling, so its gap with that may be too wide."]}, "run_times": {"this_property": ["r²SCAN single point, 2 runs (20 atoms): 28 s (24 k-points) and 43 s (72 k-points) on 4 vCPUs (Intel Xeon).", "r²SCAN single point with band energies (20 atoms, 24 k-points, bands at 42 k-points): 30 s on 16 vCPUs (Intel Xeon).", "r²SCAN single point with band energies (20 atoms, 24 k-points, bands at 8 k-points): 35 s on 4 vCPUs (Intel Xeon).", "r²SCAN+SOC single point with band energies (20 atoms, 24 k-points, with a search for the band edges over many further k-points): 64 s on 16 vCPUs (Intel Xeon).", "Together these used 32 vCPU-minutes."]}}